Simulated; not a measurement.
{"reaction": "AlHMe2 + NH3 → AlMe2(NH2) + H2", "what": "Exchange of H in hydridodimethylaluminium (DMAH) with NH3, in the gas", "ligands": {"Me": "methyl", "NH2": "amido"}, "about": "Each species is calculated as one uncharged molecule in vacuum, in its lowest form found, whatever its form in a real solid, liquid or vapour. Molecules are chosen to fill series, and some have never been made.", "series": ["Exchange of X in AlMe2X with NH3, in the gas", "Exchange of H in AlHMe2 with a co-reactant, in the gas"], "method": {"program": "The DFT code, in Gaussian basis sets, with all electrons and scalar relativity (X2C).", "structures": "Shapes, conformers and spins were searched with the learned potential OrbMol-v2. The lowest few of each spin were then relaxed in PBE0-D3(BJ), which also gave the harmonic vibrations. That used x2c-TZVPPall on C and H, and the energies' basis on other atoms.", "energies": "Single points on those structures, each with a search for lower electronic states, in x2c-TZVPPall (quadruple zeta from K on) with added diffuse functions, and with no counterpoise correction. Open shells are unrestricted, and so is a singlet where that lowers it. Each species has the spin that is lowest in ωB97M-V, which is the main method. ωB97M(2) is a double hybrid.", "CCSD(T)": "On restricted Hartree–Fock orbitals, in x2c-TZVPPall, plus MP2's change on going to x2c-QZVPPall with added diffuse functions. Hf to Hg instead have cc-pwCVTZ-PP and cc-pwCVQZ-PP, with core potentials. The valence is correlated, with any shells just under it, and the rest is frozen. It isn't extrapolated to a complete basis.", "thermal_terms": "An ideal gas at 1 bar, of rigid rotors with PBE0-D3(BJ)'s unscaled harmonic vibrations. The entropy of modes under about 100 cm⁻¹ is damped by Grimme's formula. Only one conformer counts, so entropies and free energies of floppy molecules are rough. All the methods share these terms, and the spin–orbit shift.", "charges_and_bond_orders": "Intrinsic charges and spin populations come from the DFT code's own form of intrinsic atomic orbitals, and bond orders are Wiberg–Mayer indices in similar orbitals.", "spin_orbit_coupling": "Only degenerate radicals' first-order lowering is counted, from their PBE0 orbitals, or for a free atom from the DFT code's built-in PBE atom."}, "check_against_measurements": "This reaction counts as unchecked, as the check had too few cases like it. On 30 measured exchange enthalpies (nearly all the mean, per ligand, of replacing all of a centre's halides, methyls or hydrides with HF or water), ωB97M-V is off by a mean of 5 kJ/mol (11%), and passes the marks that were set beforehand.", "check_of_the_search": "Of 139 random reactions that were searched again, with 2.5 times the effort and other random starts, 0 of 263 species and 2 of 32 saddles came out over 4 kJ/mol lower. The largest fall in a barrier was 41 kJ/mol (13%). The reaction enthalpies moved by a mean of 0.1 kJ/mol (0.04%). That leaves out 1 whose repeat hadn't ended.", "products_less_reactants": {"enthalpy_at_298_K_kJ_per_mol": {"ωB97M-V": -88.0, "PBE0-D3(BJ)": -83.0, "r²SCAN-D4": -93.4, "ωB97M(2)": -87.5, "CCSD(T)": -90.8}, "agreement": "The 5 values agree on its sign. They span 10 kJ/mol, or 12% of ωB97M-V's.", "its_parts_kJ_per_mol": {"ωB97M-V electronic energy": -78.2, "spin–orbit shift": 0.0, "PBE0-D3(BJ) zero-point energy": -12.0, "heating to 298 K": 2.2}, "PBE0-D3(BJ)_entropy_at_298_K_J_per_mol_K": -34, "ωB97M-V_Gibbs_energy_at_1_bar_kJ_per_mol": {"298 K": -78, "500 K": -72, "700 K": -68}, "D3(BJ)_dispersion's_part_of_PBE0's_value_kJ_per_mol": -3.0}, "barrier": {"path": "One step, in the reactant's spin, in which one molecule of the co-reactant binds to the centre, and passes a hydrogen to the leaving ligand's donor atom. No other mechanism was searched, and one may be faster. Any complex of the two reactants isn't calculated here. Where a Lewis acid meets a base such as NH3 or H2O, the barrier from their complex can be higher by 100 kJ/mol or more.", "search": "It's the lowest found in 16 tries with the learned potential OrbMol-v2, refined in PBE0-D3(BJ). Only the potential's own saddle, which lies close by, was followed downhill to both sides.", "check_against_measurements": "This kind of step is unchecked, as the check had no such case. A check on 9 measured activation energies (of β-hydride elimination from alkyls of B, Al and Ga, and of the decay of SiH4, Si2H6 and GeH4) missed its marks, as only 5 gave a saddle in PBE0. With ωB97M-V added for such saddles, 9 of the same cases give one, and ωB97M-V is off by a mean of 10 kJ/mol (6.3%), and most on Si2H6, whose saddle lies under its products. Its changes between like molecules are 83% off, and too few are clear for a verdict.", "from_the_separate_reactants_to_the_saddle_without_tunnelling": {"enthalpy_at_298_K_kJ_per_mol": {"ωB97M-V": 3.6, "PBE0-D3(BJ)": -10.0, "r²SCAN-D4": -19.5, "ωB97M(2)": 6.9, "CCSD(T)": 5.3}, "agreement": "The 5 values disagree on its sign. They span 26 kJ/mol.", "its_parts_kJ_per_mol": {"ωB97M-V electronic energy": 10.0, "spin–orbit shift": 0.0, "PBE0-D3(BJ) zero-point energy": -0.6, "heating to 298 K": -5.8}, "PBE0-D3(BJ)_entropy_at_298_K_J_per_mol_K": -154, "ωB97M-V_Gibbs_energy_at_1_bar_kJ_per_mol": {"298 K": 49, "500 K": 80, "700 K": 109}, "D3(BJ)_dispersion's_part_of_PBE0's_value_kJ_per_mol": -7.4}, "saddle_in_PBE0-D3(BJ)": {"imaginary_wavenumber_cm⁻¹": 1244, "breaking": [{"bond": "N–H", "length_Å": 1.39, "order": 0.36}, {"bond": "Al–H", "length_Å": 1.829, "order": 0.33}], "forming": [{"bond": "H–H", "length_Å": 1.012, "order": 0.41}, {"bond": "Al–N", "length_Å": 1.91, "order": 0.53}], "moving_hydrogen's_intrinsic_charge_e": 0.21, "centre's_intrinsic_charge_e": 1.15, "atoms_Å": "Al 0.000 0.000 0.000; H -1.339 -0.468 -1.155; C -0.691 1.405 1.165; H -1.691 1.177 1.544; H -0.751 2.369 0.651; H -0.040 1.548 2.034; C 1.661 0.077 -1.023; H 2.528 0.135 -0.358; H 1.798 -0.802 -1.659; H 1.698 0.956 -1.672; N -0.482 -1.763 0.554; H -1.190 -1.244 -0.523; H 0.079 -2.574 0.339; H -1.037 -1.943 1.378"}}, "rates": {"method": "Transition-state theory for this one path, with no tunnelling or recrossing, for a free precursor molecule in 100 Pa of the co-reactant. It's capped where the step or its reverse would outrun the collisions of hard spheres 5 Å across. Where the two bind by over about 90 kJ/mol, most of the precursor can be held as their complex, and reacts more slowly than this. It's the forward rate alone, in the high-pressure limit, so a small molecule at a reactor's pressure can be far slower, and a surface far faster. The rates aren't checked against measurements, and an error of 10 kJ/mol changes one 8-fold at 300 °C. The methods share their entropies, whose error can be tenfold too, and isn't in the spread.", "200 °C": {"log10_of_the_rate_per_s": {"ωB97M-V": 1.6, "PBE0-D3(BJ)": 3.1, "r²SCAN-D4": 4.2, "ωB97M(2)": 1.3, "CCSD(T)": 1.4}, "spread_across_methods_in_powers_of_ten": 2.9, "in_ωB97M-V": {"set_by": "the saddle", "ΔH_kJ_per_mol": 4, "log10_of_the_prefactor_of_exp(−ΔH/RT)_per_s": 2.1}}, "300 °C": {"log10_of_the_rate_per_s": {"ωB97M-V": 1.8, "PBE0-D3(BJ)": 3.1, "r²SCAN-D4": 3.9, "ωB97M(2)": 1.5, "CCSD(T)": 1.7}, "spread_across_methods_in_powers_of_ten": 2.4, "in_ωB97M-V": {"set_by": "the saddle", "ΔH_kJ_per_mol": 5, "log10_of_the_prefactor_of_exp(−ΔH/RT)_per_s": 2.2}}, "400 °C": {"log10_of_the_rate_per_s": {"ωB97M-V": 2.0, "PBE0-D3(BJ)": 3.0, "r²SCAN-D4": 3.8, "ωB97M(2)": 1.7, "CCSD(T)": 1.8}, "spread_across_methods_in_powers_of_ten": 2.0, "in_ωB97M-V": {"set_by": "the saddle", "ΔH_kJ_per_mol": 5, "log10_of_the_prefactor_of_exp(−ΔH/RT)_per_s": 2.4}}}, "species": [{"species": "AlHMe2", "name": "hydridodimethylaluminium (DMAH)", "formula": "C2H7Al", "spin": "singlet", "starts_relaxed": {"by the learned potential": 16, "by DFT, until clearly higher": 1}, "in_PBE0-D3(BJ)": {"bonds_to_the_centre": [{"ligand": "H", "count": 1, "distances_Å": {"Al–H": 1.593}, "bond_order": 0.9, "relaxed_force_constant_N_per_m": 203, "ligand's_intrinsic_charge_e": -0.25}, {"ligand": "Me", "count": 2, "distances_Å": {"Al–C": 1.953}, "bond_order": 0.84, "relaxed_force_constant_N_per_m": 229, "ligand's_intrinsic_charge_e": -0.39}], "angles_degrees": {"C–Al–C": [121], "C–Al–H": [119, 120]}, "centre's_charge_e": {"intrinsic": 1.03, "Bader": 2.27}, "dipole_moment_D": 0.67, "highest_filled_level_eV": -7.76, "orbital_gap_eV": 6.87, "zero_point_energy_kJ_per_mol": 201.6, "entropy_at_298_K_J_per_mol_K": 316, "strongest_harmonic_infrared_bands_[cm⁻¹,km/mol]": [[710, 130], [740, 80], [776, 264], [1216, 54], [1884, 245]], "atoms_Å": "Al 0.000 0.000 0.000; H -1.112 -0.915 -0.681; C -0.494 1.126 1.518; H -1.527 1.475 1.458; H 0.158 1.996 1.629; H -0.413 0.551 2.447; C 1.837 -0.031 -0.665; H 2.546 -0.225 0.146; H 2.001 -0.779 -1.443; H 2.112 0.944 -1.080"}}, {"species": "NH3", "name": "ammonia", "formula": "H3N", "smiles": "N", "spin": "singlet"}, {"species": "AlMe2(NH2)", "name": "amidodimethylaluminium", "formula": "C2H8AlN", "spin": "singlet", "starts_relaxed": {"by the learned potential": 24, "by DFT, until clearly higher": 1}, "in_PBE0-D3(BJ)": {"bonds_to_the_centre": [{"ligand": "Me", "count": 2, "distances_Å": {"Al–C": 1.953}, "bond_order": 0.82, "relaxed_force_constant_N_per_m": 231, "ligand's_intrinsic_charge_e": -0.39}, {"ligand": "NH2", "count": 1, "distances_Å": {"Al–N": 1.774}, "bond_order": 0.97, "relaxed_force_constant_N_per_m": 379, "ligand's_intrinsic_charge_e": -0.4}], "angles_degrees": {"C–Al–C": [123], "C–Al–N": [118]}, "centre's_charge_e": {"intrinsic": 1.19, "Bader": 2.34}, "dipole_moment_D": 0.49, "highest_filled_level_eV": -7.24, "orbital_gap_eV": 6.79, "zero_point_energy_kJ_per_mol": 253.9, "entropy_at_298_K_J_per_mol_K": 344, "strongest_harmonic_infrared_bands_[cm⁻¹,km/mol]": [[419, 156], [757, 184], [838, 182], [1221, 59], [1567, 54]], "atoms_Å": "Al 0.000 0.000 0.000; C -0.128 -1.938 0.197; H -0.367 -2.213 1.229; H -0.928 -2.350 -0.425; H 0.798 -2.453 -0.071; C -1.532 1.200 0.164; H -1.250 2.255 0.125; H -2.255 1.025 -0.638; H -2.068 1.035 1.103; N 1.590 0.707 -0.344; H 2.445 0.187 -0.453; H 1.775 1.691 -0.452"}}, {"species": "H2", "name": "hydrogen", "formula": "H2", "smiles": "[H][H]", "spin": "singlet"}], "run_times": ["search over shapes, conformers and spins, with the learned potential OrbMol-v2, 4 runs (2 to 12 atoms): 10 to 128 s each on 4 vCPUs (AMD EPYC).", "PBE0-D3(BJ) relaxations and vibrations, in the DFT code, 4 runs (2 to 12 atoms): 3 to 25 s each on 4 vCPUs (AMD EPYC).", "single points in four functionals, with PBE0's charges and bond orders, in the DFT code, 5 runs (2 to 14 atoms): 10 to 47 s each on 4 vCPUs (AMD EPYC).", "CCSD(T) in a triple-zeta basis, and MP2 in a quadruple-zeta one, in the DFT code, 2 runs (10 to 12 atoms): 8 to 18 s each on 8 vCPUs (AMD EPYC).", "CCSD(T) in a triple-zeta basis, and MP2 in a quadruple-zeta one, in the DFT code, 2 runs (2 to 4 atoms): 3 s each on 4 vCPUs (AMD EPYC).", "search for the saddle point, with the learned potential OrbMol-v2 (14 atoms): 92 s on 4 vCPUs (AMD EPYC).", "PBE0-D3(BJ) saddle search and vibrations, in the DFT code (14 atoms): 30 s on 4 vCPUs (AMD EPYC).", "CCSD(T) in a triple-zeta basis, and MP2 in a quadruple-zeta one, in the DFT code (14 atoms): 17 s on 16 vCPUs (AMD EPYC)."]}